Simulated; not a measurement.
{"formula": "Li3Sr2TaN4", "space_group": "Pnnm", "property": "electronic permittivity and Born charges", "method": {"name": "HSE06 perturbation theory, with the ions held, on the structure from r²SCAN", "program": "dft", "known_error": "In our tests of HSE06 on 19 crystals without moments, the electronic permittivity was typically 2% from the measured one, and at worst 35% too low."}, "notes": ["The indices and the reflectance, at normal incidence, hold well below the gap and above the vibrations, and the polarisability is by Clausius and Mossotti's relation. A single permittivity is a mean over directions, and the single index and the reflectance follow from the mean electronic permittivity. The principal indices are listed lowest first, and the birefringence is their spread.", "Tensors have x along a and y in the plane of a and b, and a Born tensor is that of the atom at its site's listed position, with a row for each direction of the field. An element's sites are numbered in the structure's order.", "The structure's stability wasn't tested in HSE06.", "The values leave out spin–orbit coupling.", "The remaining notes are on the crystal's structure and ground state.", "The gap in r²SCAN is typically 20 to 30% too narrow, by our tests."], "values": {"electronic_permittivity": 4.83, "refractive_index": 2.2, "principal_refractive_indices": [2.168, 2.209, 2.219], "birefringence": 0.05, "reflectance_below_the_gap": 0.14, "electronic_polarisability_Å3_per_formula_unit": 18.2, "electronic_permittivity_tensor": [[4.92, 0, 0], [0, 4.7, 0], [0, 0, 4.88]], "born_charges_e": [{"site": "Li1", "mean": 1.02, "tensor": [[0.74, -0.03, 0], [-0.07, 1.15, 0], [0, 0, 1.18]]}, {"site": "Li2", "mean": 0.91, "tensor": [[1.0, 0.02, -0.29], [0.14, 0.89, 0.13], [-0.15, 0.18, 0.85]]}, {"site": "Sr1", "mean": 2.27, "tensor": [[2.23, 0.03, 0], [0.35, 2.39, 0], [0, 0, 2.19]]}, {"site": "Sr2", "mean": 2.63, "tensor": [[2.82, -0.07, 0], [0.03, 2.42, 0], [0, 0, 2.65]]}, {"site": "Ta", "mean": 2.78, "tensor": [[3.23, 0.2, 0], [0.28, 2.4, 0], [0, 0, 2.72]]}, {"site": "N1", "mean": -2.63, "tensor": [[-3.79, 0.63, 0], [0.28, -2.12, 0], [0, 0, -1.99]]}, {"site": "N2", "mean": -2.8, "tensor": [[-3.29, -1.17, 0], [-0.98, -3.11, 0], [0, 0, -2.0]]}, {"site": "N3", "mean": -2.55, "tensor": [[-1.97, -0.05, -0.01], [-0.07, -2.46, -0.76], [-0.02, -0.91, -3.23]]}]}, "structure": {"cell": {"a": 8.683, "b": 8.973, "c": 6.977}, "sites": [["Li", "4g", 0.2043, 0.422, 0], ["Li", "8h", 0.0205, 0.3661, 0.2388], ["Sr", "4e", 0, 0, 0.2607], ["Sr", "4g", 0.2403, 0.7525, 0], ["Ta", "4g", 0.2864, 0.1373, 0], ["N", "4g", 0.0754, 0.2217, 0], ["N", "4g", 0.4534, 0.2827, 0], ["N", "8h", 0.1975, 0.5193, 0.2653]], "relaxed_in": "r²SCAN", "starting_structure": "a calculated one from the Materials Project"}, "ground_state": {"method": "r²SCAN", "program": "dft", "energy_above_hull_meV_per_atom": 0, "magnetic_order": "none"}, "run_times": {"this_property": ["HSE06 single point (40 atoms, 12 k-points): 40 s on 16 vCPUs (Intel Xeon).", "HSE06 DFPT permittivity and Born charges with their ground state (40 atoms, 12 k-points, further k-points of its own for the field's response): 2.6 min on 32 vCPUs (Intel Xeon).", "Together these used 95 vCPU-minutes."]}}